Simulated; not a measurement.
{"formula": "Pd(IO3)2", "space_group": "Pbca", "property": "relaxed structure and ground state", "method": {"name": "r²SCAN+D4", "program": "dft", "in_general": "The crystal is relaxed with density functional theory in a plane-wave PAW code, using r²SCAN+D4, with spin. That is r²SCAN, a meta-GGA functional, with the D4 correction for dispersion forces. DFT starts from a learned potential's guess (PET-MAD or PET-OMat) where that lies near the starting structure, and from the starting structure too where the guess goes far. A few collinear magnetic orders are tried wherever a moment survives, and the relaxation keeps the starting symmetry unless such an order lowers it. All this is at 0 K, for perfectly ordered crystals, without zero-point energy, spin–orbit coupling or a Hubbard U. D4 adds an attraction between pairs of atoms, whose strength goes by their elements, their numbers of neighbours and their estimated charges, and a term for triples. For many elements the pairs' strength can change abruptly with the number of neighbours, which put steps of up to 40 meV per atom in the energies of their measured crystals as we scaled the cells. Such steps turned up with Be, Na, Mg, K, Ca, Cr, Mn, Fe, Co, Ni, Rb, Sr, Tc, Ru, Pd, In, Sn, Cs, Ba, Eu, Re, Os, Tl and Pb, though seldom with some of them. Smaller ones, of up to about 7 meV per atom, also turned up with some of the other elements, most often Mo and W."}, "notes": ["The dispersion term of r²SCAN+D4 can change abruptly with an atom's number of neighbours. As we scaled measured crystals' cells, this put steps of up to 23 meV per atom in the energies of some with Pd. We didn't check this crystal or its elements' references for such a step. One could make its cell and energy wrong."], "values": {"volume_Å3_per_atom": 14.66, "density_g_per_cm3": 5.74, "formation_energy_eV_per_atom": -0.342, "band_gap_eV": 1.39, "least_direct_gap_eV": 1.54, "magnetic_order": "none"}, "structure": {"cell": {"a": 5.886, "b": 6.007, "c": 14.921}, "sites": [["Pd", "4a", 0, 0, 0], ["I", "8c", 0.038, 0.0807, 0.3486], ["O", "8c", 0.1157, 0.6755, 0.6052], ["O", "8c", 0.1858, -0.0078, 0.4497], ["O", "8c", 0.2418, 0.7242, 0.286]], "relaxed_in": "r²SCAN+D4", "starting_structure": "a measured one from the Crystallography Open Database", "before_relaxation": {"space_group": "Pbca", "cell": {"a": 5.839, "b": 6.037, "c": 15.071}, "sites": [["Pd", "4a", 0, 0, 0], ["I", "8c", 0.0369, 0.0905, 0.3486], ["O", "8c", 0.1213, 0.6716, 0.6045], ["O", "8c", 0.1838, 0.0044, 0.448], ["O", "8c", 0.2449, 0.7341, 0.2859]]}}, "measured": ["Measured at an unlisted temperature: a = 5.839 Å, b = 6.037 Å and c = 15.071 Å (Sun et al., Inorganic Chemistry, 2010; COD 4316838). The relaxed volume is 0.7% smaller. In the measured cell, the relaxed fractional coordinates put every atom within 0.08 Å of its measured place."], "notes_on_the_results": {"notes": ["Relaxed Pd(IO₃)₂: space group Pbca, 36 atoms in the primitive cell, 14.66 Å³ per atom, 5.74 g/cm³", "Neighbours: Pd has 4 O (2 at 2.00 and 2 at 2.01 Å) [PdO₄ square]. I has 3 O (2 at 1.82 and 1 at 1.85 Å) [IO₃ trigonal pyramid]. O1 has 1 I at 1.85 Å and 1 Pd at 2.01 Å (I–O–Pd 123°). O2 has 1 I at 1.82 Å and 1 Pd at 2.00 Å (I–O–Pd 138°). O3 has 1 I at 1.82 Å.", "The strongest bonds, judged by their lengths, form layers, and the shortest contact between those is I–O at 2.74 Å.", "Formation energy: −0.342 eV per atom, from fcc Pd (space group Fm-3m, ferromagnetic in r²SCAN+D4, unlike the real metal; the moments lower it by about 10 meV per atom), solid I₂ (space group Cmce) and O₂ molecules.", "Magnetism: no moments survive from a start with parallel spins.", "Band gap (r²SCAN+D4): 1.39 eV, indirect, from the zone-boundary point k = (0.5, 0.5, 0.5) to a point near k = (0, 0.25, 0). The least direct gap is 1.54 eV, at a point near k = (0, 0.18, 0). Here k is in the reciprocal axes of the conventional cell."]}, "run_times": {"this_calculation": ["The learned potential PET-MAD, first guess at the structure, which DFT may not use (36 atoms): 17 s on 4 vCPUs (Intel Xeon).", "r²SCAN+D4 single point (36 atoms, 18 k-points, spin-polarised): 80 s on 4 vCPUs (Intel Xeon).", "r²SCAN+D4 relaxation, 2 runs (36 atoms): 14 s (80 k-points, 2 steps) and 21 s (18 k-points, 12 steps) on 16 vCPUs (AMD EPYC).", "r²SCAN+D4 single point with band energies, 2 runs (36 atoms, 18 k-points): 12 s (bands at 30 k-points) and 14 s (bands at 50 k-points) on 16 vCPUs (AMD EPYC).", "Together these used 23 vCPU-minutes."]}}